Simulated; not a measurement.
{"title": "Diffusion of Zr through Ru₂Al₃, by Al vacancies", "series": ["Guests in Ru₂Al₃, on the Al site", "Zr in intermetallic compounds, on a host atom's site"], "method": "Plane-wave PAW DFT in our DFT code, in a neutral periodic cell of the ideal crystal, of fixed size, at 0 K, with no zero-point energy or spin–orbit coupling. The learned potential PET-MAD-S 1.6 proposed starting structures, and gives none of the values. r²SCAN relaxed them with quicker settings: a 2×2×2 k-mesh, a smearing of 0.2 eV, coarser grids, larger cores for a host's late metals, and plane waves that fade out around 390 eV. r²SCAN's energies are single points at those structures, on a 5×5×5 mesh (interpolated from a coarser one) with that cutoff at 450 eV and a search for lower electronic and magnetic states, and are extrapolated from a smearing of 0.1 eV to none. PBEsol, RPBE and optB86b-vdW gave single points on the coarse mesh, with spin only where r²SCAN has moments and with those structures stretched to each one's own lattice, and take r²SCAN's correction for the mesh.", "search": "The potential found 21 forms and tried 69 paths between them. r²SCAN then made 26 relaxations, screened the saddles that could matter by single points, and made 5 climbing-image elastic bands, from bent starts. No saddle's vibrations were calculated. The search allows one vacancy, within 5.0 Å of the guest, and at most one host atom on a wrong site, so it leaves out clusters of vacancies. This is diffusion through the perfect lattice, while in a real film grain boundaries are often much faster.", "definitions": "The migration barrier is the highest saddle of the lowest path found on which the guest can travel without end, over the defect's lowest form. The pair has to travel as a whole, so the vacancy must also get round the guest, or leave it and come back. A binding energy is positive where the two attract. The activation energies are the highest saddle over the lone guest on its site, with and without the cost of making the vacancy, and hold at low temperature while few guests are paired. But where a vacancy costs less than the binding energy, most guests on these sites are paired in equilibrium, so the one with equilibrium vacancies counts from the pair, and equals the migration barrier. Clusters aren't allowed for. A guest that prefers another sort of site has to pay that difference too. A removed host atom goes to a reservoir at either of two limits. Each is where the host meets that pure element (hexagonal close-packed Ru; face-centred cubic Al) or, if that comes first, where the other element's vacancies cost nothing. Each method has its own limits, which are named as in r²SCAN. These are outer bounds, which ignore antisites, the host's other compounds and any that the guest would form. A relaxation volume is by how much the defect would swell the crystal at a fixed shape (which the bulk modulus also assumes), and directions are on the conventional cell's three axes.", "known_errors": "Against measurements, the main method's activation energies with equilibrium vacancies, taken at a pure element's chemical potential or midway between the two and not at these records' narrower limits, were 51% off on average (2.25 eV, and at worst 101% too high, for Mo in MoSi₂) for 10 cases in TiC, ZrC, NbC, NiAl, MoSi₂, TiSi₂, CoSi₂ and TiN, and 9 were too high. That misses our mark for the values. The other functionals erred alike. The cell's size and the search's limits explain a part. The rest, which wasn't tested, is probably that real samples are off stoichiometry, and diffuse by clusters of defects or along boundaries. So diffusion in a real film may be many decades faster. The barrier wasn't checked apart from the other terms. In tests, a final mesh 1.6 times as dense moved 9 barriers by 0.01 eV on average (0.4% of their size, and 0.03 eV at most), and 21 vacancies' formation energies by 0.03 eV on average (1.4% of their size, and 0.13 eV at most). Cells of twice the size moved 14 barriers by 0.09 eV on average (3.0% of their size, and 0.39 eV at most), and 12 vacancies' formation energies by 0.07 eV on average (2.3% of their size, and 0.29 eV at most). VASP in our DFT code's place moved 7 barriers by 0.01 eV on average (0.3% of their size, and 0.02 eV at most), and 4 vacancies' formation energies by 0.01 eV on average (0.3% of their size, and 0.02 eV at most). The search can miss a lower path or form. Of 53 routes that a test searched again, twice as hard and with other potentials, 4 ended with a saddle or a resting form over 0.1 eV lower, and 2 with one that much higher, by up to 23% of the barrier. Binding energies are less sure in proportion. The denser mesh moved 7 of them by 0.03 eV on average (9% of their size, and 0.06 eV at most), and the larger cells moved 10 by 0.04 eV (10%, and 0.14 eV at most).", "doubts": ["Some of these results are doubtful; see the notes after them."], "host": {"name": "Ru₂Al₃", "structure": "Os₂Al₃ type", "space_group": "I4/mmm (139)", "r²SCAN lattice constants, Å": [3.077, 3.077, 14.287], "r²SCAN bulk modulus, GPa": 194, "supercell": "125 sites, at least 13.01 Å from their images", "formation energy, eV per atom": {"r²SCAN": -0.77, "PBEsol": -0.67, "RPBE": -0.67, "optB86b-vdW": -0.67}, "r²SCAN mean Bader charges, e": {"Ru": -2.96, "Al": 1.98}, "r²SCAN chemical potentials, in eV from the pure elements'": {"Ru-rich": {"Ru": 0.0, "Al": -1.28}, "Al-rich": {"Ru": -1.91, "Al": 0.0}}}, "values": {"migration barrier, eV": {"r²SCAN": 1.52, "PBEsol": 1.34, "RPBE": 1.26, "optB86b-vdW": 1.33}, "vacancy's formation energy, eV": {"against pure Al": {"r²SCAN": 3.28, "PBEsol": 3.15, "RPBE": 2.89, "optB86b-vdW": 2.98}, "Ru-rich": {"r²SCAN": 2.0, "PBEsol": 2.03, "RPBE": 1.77, "optB86b-vdW": 1.87}, "Al-rich": {"r²SCAN": 3.28, "PBEsol": 3.15, "RPBE": 2.89, "optB86b-vdW": 2.98}}, "activation energy with equilibrium vacancies, eV": {"Ru-rich": {"r²SCAN": 3.47, "PBEsol": 3.34, "RPBE": 3.02, "optB86b-vdW": 3.16}, "Al-rich": {"r²SCAN": 4.74, "PBEsol": 4.46, "RPBE": 4.14, "optB86b-vdW": 4.28}}, "binding energy of the lowest pair, eV": {"r²SCAN": 0.05, "PBEsol": 0.03, "RPBE": 0.02, "optB86b-vdW": 0.03}, "activation energy at a fixed concentration of vacancies, eV": {"r²SCAN": 1.47, "PBEsol": 1.31, "RPBE": 1.25, "optB86b-vdW": 1.3}, "the path's highest hop that moves the guest": {"in which": "the guest moves 2.19 Å", "its top over the lowest pair, eV": {"r²SCAN": 0.77, "PBEsol": 0.71, "RPBE": 0.69, "optB86b-vdW": 0.75}}, "directions": "That barrier is for travel within the (0 0 1) plane or any equivalent. A vacancy that goes further than 5.0 Å from the guest wasn't tried, and might open more directions at that barrier.", "migration barrier in all three dimensions (an upper bound), eV": {"r²SCAN": 3.92, "PBEsol": 3.8, "RPBE": 3.46, "optB86b-vdW": 3.65}, "agreement": "r²SCAN, PBEsol, RPBE and optB86b-vdW put the migration barrier from 1.26 to 1.52 eV, a spread of 17% of r²SCAN's value."}, "rates": {"about": "Each is log₁₀ of a rate in s⁻¹, as ν exp(−E/kT) with that functional's energy. ν is 6.3 THz, the frequency in a sine-shaped well of the limiting hop's r²SCAN height, length and mass. That leaves out the entropy and the number of equivalent hops, which can add two or more decades, and an error of 0.1 eV is 0.75 decades at 400 °C.", "one pair's passages over the highest saddle": {"100 °C": {"r²SCAN": -7.7, "PBEsol": -5.3, "RPBE": -4.3, "optB86b-vdW": -5.2}, "400 °C": {"r²SCAN": 1.4, "PBEsol": 2.7, "RPBE": 3.3, "optB86b-vdW": 2.8}, "800 °C": {"r²SCAN": 5.7, "PBEsol": 6.5, "RPBE": 6.9, "optB86b-vdW": 6.6}}}, "the lowest form, in r²SCAN": {"form": "The guest is on a site of Al, 0.13 Å from its centre. Empty site: Al (2.6 Å from the guest).", "guest's nearest atoms' distances, Å": {"Ru": [2.65, 2.65, 2.65, 2.65, 2.78, 2.78, 2.78, 2.78], "Al": [2.94, 3.09, 3.09, 3.09, 3.09]}, "guest's Bader charge, e": 1.58, "guest's Bader volume, Å³": 12.2, "guest's moment, μB": 0.0, "relaxation volume, Å³": 2.6, "atoms around the guest (x y z from it, Å)": "Ru -1.59 1.59 1.40; Ru 1.59 -1.59 1.41; Ru 1.59 1.59 1.41; Ru -1.59 -1.59 1.40; Ru 1.57 1.57 -1.68; Ru 1.57 -1.57 -1.68; Ru -1.57 1.57 -1.68; Ru -1.57 -1.57 -1.68; Al 0.00 0.00 -2.94; Al 3.08 0.00 -0.13; Al 0.00 3.08 -0.13; Al 0.00 -3.08 -0.13; Al -3.08 0.00 -0.13"}, "the highest saddle, in r²SCAN": {"on a hop in which": "an atom of Al moves 2.56 Å", "that atom's nearest atoms' distances, Å": {"Ru": [2.42, 2.5, 2.93, 3.05, 3.14], "Al": [2.52, 2.54, 2.68], "Zr": [2.72]}, "guest's nearest atoms' distances, Å": {"Ru": [2.58, 2.6, 2.6, 2.66, 2.74], "Al": [2.72, 2.77, 2.77, 2.82, 2.89, 3.01, 3.03, 3.08]}, "guest's Bader charge, e": 1.35, "guest's Bader volume, Å³": 12.5, "guest's moment, μB": 0.0, "relaxation volume, Å³": 3.6, "atoms around the guest (x y z from it, Å)": "Ru -1.52 -1.57 1.37; Ru 1.65 1.53 1.30; Ru -1.53 1.59 1.38; Ru 1.62 -1.55 1.43; Al 2.44 -0.87 -0.83; Ru 0.10 -0.01 -2.74; Al -1.56 -1.62 -1.61; Al -1.55 1.63 -1.61; Al 1.71 1.60 -1.57; Al 0.05 0.02 2.89; Al 0.13 -3.00 0.01; Al -3.03 0.01 0.06; Al 0.07 3.07 0.05"}, "path": {"about": "Energies here are r²SCAN's with the quicker settings, over form A, which is the lowest with the final ones. These hops can be repeated without end, and each round advances the guest by 1.54 Å along [1 0 0] on average.", "forms": {"A": {"energy, eV": 0.0, "form": "The guest is on a site of Al, 0.13 Å from its centre. Empty site: Al (2.6 Å from the guest)."}, "B": {"energy, eV": 0.12, "form": "The guest is on a site of Al, 0.26 Å from its centre. Empty site: Al (2.4 Å from the guest)."}, "C": {"energy, eV": 0.67, "form": "The guest is on a site of Al, 0.03 Å from its centre. Empty site: Al (3.1 Å from the guest)."}}, "hops": [{"from": "B", "to": "C", "in which": "an atom of Al moves 2.56 Å", "top, eV": 1.58}, {"from": "C", "to": "B", "in which": "an atom of Al moves 2.56 Å", "top, eV": 1.58}, {"from": "B", "to": "B", "in which": "the guest moves 2.19 Å", "top, eV": 0.85}]}, "notes_on_the_results": {"doubts": ["With the quicker settings r²SCAN also found a structure 0.10 eV under the lowest pair, in which the defect has come apart or disordered the host. It isn't counted.", "A host atom's hop limits the path, and atoms can take wrong sites well under its top. Cycles with two host atoms on wrong sites weren't tried, so the barrier is an upper bound."]}, "run_times": ["r²SCAN relaxation of the perfect supercell, in our DFT code (125 atoms): 48 s on 16 vCPUs (AMD EPYC).", "r²SCAN single points at the full cutoff, on the fine mesh with a search for lower electronic states, and on the coarse mesh, in our DFT code, 8 runs (124 to 125 atoms): 29 to 35 s each on one H100.", "single points in PBEsol, RPBE, optB86b-vdW, in our DFT code, 4 runs (124 to 125 atoms): 10 to 39 s each on one H100.", "relaxations of a reference crystal or molecule in each functional, in our DFT code, 8 runs (1 to 5 atoms): 5 to 53 s each on 8 vCPUs (AMD EPYC).", "a search for forms and paths with the learned potential PET-MAD-S 1.6, which only proposes structures (124 atoms): 1,241 s on 8 vCPUs (AMD EPYC).", "a stretch of the search for the lowest path, which is many r²SCAN relaxations and elastic bands, in our DFT code (124 atoms): 193 s on one H100.", "a search for single sites' forms with the learned potential PET-MAD-S 1.6, which only proposes structures, 2 runs (124 to 125 atoms): 94 to 643 s each on 4 vCPUs (AMD EPYC, Intel Xeon).", "r²SCAN relaxations of one site, in our DFT code, 2 runs (124 to 125 atoms): 95 to 258 s each on 8 vCPUs (AMD EPYC, AMD EPYC 9755)."]}